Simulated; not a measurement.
{"formula": "Sc2MnAlC", "space_group": "P4/mmm", "property": "magnetocrystalline anisotropy and orbital moments", "method": {"name": "r²SCAN with spin–orbit coupling, in the projected form, by second variation, summed by tetrahedra", "program": "dft", "known_error": "On 20 ferromagnetic metals in our tests, given their measured structures and orders, it had the measured easy direction for 16 and the anisotropy constant within a factor of two for 10, but another order can reverse its sign. r²SCAN has no unique form for spins that can tilt. On 60 random magnets with small cells, in the DFT code but with smearing, older PAW data and coarser k-meshes, the spin–orbit part in its multicollinear form, which we trust less, differed from the projected form's by a median of 21%, and had the other sign for 6. In the projected form, second variation came within 10% of self-consistent runs for 56 of the 58 of those that had both."}, "notes": ["In the calculated order, spins are opposed in all of the Mn–Mn pairs at 3.96 Å and in none at 4.51 Å. The real crystal's pattern can be another.", "The anisotropy is for 0 K, and includes the dipolar energy. We haven't tested the orbital moments against measurements.", "The remaining notes are on the crystal's structure and ground state.", "r²SCAN can give a metal moments that are too large, or that the real one lacks, and can choose the wrong order."], "values": {"anisotropy_constant_MJ_per_m3": -0.34, "anisotropy_energy_meV_per_magnetic_atom": -0.17, "easy_plane_at_right_angles_to": "c", "direction_is_clear_of_the_k_point_error": true, "orbital_moments_μB": {"spins along c": {"Mn": 0.009}, "spins along a": {"Mn": 0.002}}}, "structure": {"cell": {"a": 4.506, "c": 3.955}, "sites": [["Sc", "2e", 0, 0.5, 0.5], ["Mn", "1a", 0, 0, 0], ["Al", "1c", 0.5, 0.5, 0], ["C", "1b", 0, 0, 0.5]], "relaxed_in": "r²SCAN", "starting_structure": "a calculated one from the Alexandria database"}, "ground_state": {"method": "r²SCAN", "program": "dft", "energy_above_hull_meV_per_atom": 4, "magnetic_order": "antiferromagnetic"}, "notes_on_the_results": {"notes": ["Spin–orbit coupling is added to the collinear state by second variation. In r²SCAN the spin moments within atomic spheres are Mn ±2.95, Al ±0.06 μB.", "The spins lie in the plane at right angles to c. Along c they cost 0.172 meV per magnetic atom more, so K = −0.343 MJ/m³, to within about 0.003 from the k-points and how they are summed.", "In meV per magnetic atom, the energy along a less that along c is made of −0.131 from spin–orbit coupling in second variation with smearing, +0.002 from removing the smearing and −0.043 from the dipolar fields between the atoms (without a sample's shape). Half the change in each element's spin–orbit energy is Sc +0.017, Mn −0.150, Al +0.000, C +0.002. That splits what two elements cause together equally between them, and would add up to the first part if second order were exact.", "Orbital moments are means over a site's atoms, projected on orthogonalised (Löwdin) atomic orbitals, in second variation, and positive where parallel to the atom's spin.", "The dipolar part is summed over the spin density of the run without spin–orbit coupling. It leaves out each atom's field on itself, taking an atom to be all the points that lie nearest to it. With touching spheres as the atoms, it would be −0.071 meV per magnetic atom, in place of −0.043.", "In its projected form, r²SCAN sees the spin density only along the direction that is being tested, so a tilt of the spins away from that direction has no exchange field.", "The finest k-mesh has 2,048 points. The directions' energies are summed on it by tetrahedra, which have no smearing but converge more slowly with the k-mesh. The density, the spin and orbital moments and the elements' shares have a Gaussian smearing of 0.1 eV. The PAW data and the cutoff, of 528 eV, are the defaults of the DFT code."]}, "run_times": {"this_property": ["r²SCAN single point (10 atoms, 256 k-points, spin-polarised): 16 s on 4 vCPUs (Intel Xeon).", "NumPy and SciPy, dipolar sum over the spin density: 6 s on 4 vCPUs (Intel Xeon).", "r²SCAN single point with force-theorem magnetic anisotropy, continued from the converged state (10 atoms, 256 k-points, 2,048-point k-mesh for the non-self-consistent bands, spin-polarised): 1.8 min on 4 vCPUs (Intel Xeon).", "Together these used 8.5 vCPU-minutes."]}}